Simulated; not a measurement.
{"step": "MoOCl4* → MoOCl3* + Cl*", "covered_by": "NH*, 12 in the cell, or 10.7 a nm²", "face": "Mo(110)", "about": "Part of a network of reactions for the thermal atomic layer deposition of Mo on itself. The slab was cut from the crystal at rev-vdW-DF2's lattice (a = 3.149 Å), and is 6.7 Å thick, with its lowest 50% of atoms held. In rev-vdW-DF2's tests of this slab with Cl, CO and an adatom, a finer k-mesh than the energies' moved an energy of adsorption by up to 0.03 eV (1.5%), a wider cell (where the site was the same) by 0.02 eV (0.8%), and more held layers by 0.02 eV (0.9%), where the percentages are of those energies' mean size. ", "method": "Plane-wave PAW DFT in our DFT code. rev-vdW-DF2 made the structures and vibrations, from starts that learned potentials proposed, and r²SCAN+rVV10, optB88-vdW and RPBE are single points on those structures. optB88-vdW is close kin to rev-vdW-DF2, so their agreement shows little. RPBE has no dispersion, so it binds large fragments too weakly, to the slab and to each other. A star marks what is adsorbed. Energies are electronic, with no zero-point energy unless they say so. PET-MAD ran with D3 dispersion. The slab is Mo64, with its lowest 32 atoms held, in a cell of 1.12 nm² by 25 Å, with a dipole correction. Its k-mesh is 2×2 shifted for structures and 3×3 for energies, which are extrapolated from a Gaussian smearing of 0.2 eV. Each energy had a search for lower electronic states. rev-vdW-DF2's also tested for a magnet, and the other methods have spin only where it found one. In a bond or a structure the slab's atoms are marked (s) and the layer's (l), and z is from the slab's highest atom under the layer alone. Atoms count as bonded within 1.22 times the sum of their covalent radii plus 0.1 Å, and hollows of different stacking aren't told apart. Wavenumbers are with the slab held still, so by the reduced mass the stretch of a bond to one of its atoms is too low, by up to about half where that atom is much the lighter. The layer is held still too, so the stretch of a heavy atom's bond to one of its light atoms can be several times too low. The layer's copies are spectators, and whatever the equation names is added to them. Every structure has that same count, which stay whole on the slab but are arranged anew, and its energy is taken against the layer alone, as its own search arranged it, which needn't be the lowest way. What is added can squeeze the spectators into the rest of a small cell, which can cost more than on a wide face at this coverage. Only a metal atom that is added, bare or in a complex, may bond to spectators, and not if one of its ligands is their like. Any other bond to one counts as another species, and so as another step. Whether such a layer would form, or last at a process's temperature, isn't tested here. Each reactant and product is at its lowest found, in a cell of its own with the whole layer. But MoOCl4* was sought by landing the free molecule, so a lower form may lie behind a barrier. A path may pass through such a form, and the values still count from the given one.", "the_layer_alone_in_rev-vdW-DF2": {"copies_by_their_bonds": {"N to 3 Mo": 8, "N to 4 Mo": 4}}, "search": "The learned potential PET-MAD began 18 scans and 40 guesses with the bonds half made, tried tops in 64 further arrangements of the spectators, and refined the lowest. DFT tried 2 of its lowest paths, and a lower one may exist. Moves between sites, of the spectators too, are taken to be faster than the step.", "known_errors": ["Against 15 barriers of small molecules on Ru, Rh, Ir and NiAl, derived from measurements (three are those of functionals that match molecular beams, one of them RPBE), the mean absolute error was 0.41 eV (46% of the mean size) in rev-vdW-DF2, 0.50 (55%) in r²SCAN+rVV10, 0.35 (39%) in optB88-vdW and 0.16 (18%) in RPBE. On average rev-vdW-DF2 put the 7 from the gas 0.56 eV (77%) too low, the 5 splittings on the surface 0.29 eV (31%) too low and the 3 recombinations 0.28 eV (22%) too high. In rev-vdW-DF2, 29 differences between them of over 0.2 eV (0.87 on average) were 58% off, and 86% had the right sign. So rev-vdW-DF2 missed our pass mark (0.2 eV and 25%, with differences under 50% off and 85% right in sign). RPBE met it. Trends between faces are barely tested. No measured case had a halogen, a precursor or a large ligand, or was on Mo or a silicide.", "In all 26 whole reactions that were checked against tabulated enthalpies (of metal halides, carbonyls and RuO₄), all four methods put the way from the gaseous precursor to the film too far uphill, by a mean 1.6 to 1.9 eV a molecule (47% to 57% of the mean size). Their spread doesn't show this error, and how it's shared among the steps is unknown.", "That check is of clean faces. Among spectators only two values were checked, water's binding among O on Ru and CO's barrier to burning among O on Rh (with 0.44 of a layer, against the measured 0.5), and the mean absolute error was 0.18 eV (20% of the mean size) in rev-vdW-DF2, 0.33 (37%) in r²SCAN+rVV10, 0.18 (21%) in optB88-vdW and 0.27 (30%) in RPBE. These are too few for a pass.", "A lower arrangement may exist. A fragment that is no step's reactant has seldom had such a start.", "Of 161 random states and tops on covered faces, a search twice as long from another seed found one lower by over 0.1 eV for 29 (18%), by 1.12 eV at most, and only a higher one for 25. It found one for 1 of the 2 that had none.", "In 14 random cases with no spin in the narrower cells, VASP's r²SCAN+rVV10 gave the saddles' heights over their two ends within 0.008 eV of this program's on average (1.0% of their mean size), and 0.04 eV at worst."], "outcome": "The top is a saddle that was converged on DFT's forces, with a negative curvature along its mode. DFT relaxations from its two sides gave the structures before and after it. Those could stop at 0.05 eV/Å, so either may be a shelf and no true minimum.", "top_above_the_reactants_eV": {"covered": {"rev-vdW-DF2": 0.24, "r²SCAN+rVV10": 0.44, "optB88-vdW": 0.27, "RPBE": 0.39, "range": "0.20 eV, 60% of their mean size (0.20 eV without RPBE)"}, "clean": {"rev-vdW-DF2": 0.0, "r²SCAN+rVV10": 0.0, "optB88-vdW": 0.0, "RPBE": 0.0}}, "top_above_the_free_molecule_eV": {"covered": {"rev-vdW-DF2": -3.15, "r²SCAN+rVV10": -3.6, "optB88-vdW": -3.18, "RPBE": -0.76, "range": "2.84 eV, 106% of their mean size (0.45 eV without RPBE)", "signs": "agree"}, "clean": {"rev-vdW-DF2": -6.07, "r²SCAN+rVV10": -6.8, "optB88-vdW": -5.98, "RPBE": -3.89}}, "rise_of_the_top_from_the_clean_face_eV": {"rev-vdW-DF2": 2.92, "r²SCAN+rVV10": 3.2, "optB88-vdW": 2.81, "RPBE": 3.13, "range": "0.39 eV, 13% of their mean size (0.39 eV without RPBE)", "signs": "agree"}, "entrance": "PET-MAD pressed the molecule through the layer onto the slab and lifted it off in several ways, and DFT relaxed only the highest point of the lowest one or two, with the height of its centre held and springs that keep its bonds from stretching far, which can raise it. A point whose layer then moved by over 0.8 Å is passed over, so the easiest way in may be lower. It lay 4.5 Å from the slab, and at -1.67 eV against the free molecule in rev-vdW-DF2. So no clear barrier over the gas was seen, but the potential may hide one further in. In rev-vdW-DF2 it takes 0.5 eV/Å to hold it there, so it's on a steep slope, and the top lies elsewhere.", "rates": {"about": "By transition-state theory, at kT/h over the highest in free energy of the top and the two sides, with no tunnelling, diffusion or count of equivalent paths. Where two fragments meet, a constant is per site, and is to be multiplied by both coverages. The adsorbate's atoms vibrate harmonically on a rigid slab, with imaginary modes and those under 50 cm⁻¹ raised to that, which understates the entropy of what is loosely bound. They leave out the layer's own vibrations and the entropy of its arrangements. The products apart have no energy here, so no rise to them is counted.", "°C": [200, 300, 400], "forward": {"rev-vdW-DF2_zero_point_change_to_the_top_eV": -0.01, "rev-vdW-DF2_prefactor_over_the_top_at_300_°C_per_s": "2.5e+12", "log10_rate_constant_per_s": {"rev-vdW-DF2": [9.9, 10.3, 10.7], "r²SCAN+rVV10": [7.8, 8.6, 9.2], "optB88-vdW": [9.6, 10.1, 10.5], "RPBE": [8.3, 9.1, 9.6], "range": [2.1, 1.7, 1.5], "range_without_RPBE": [2.1, 1.7, 1.5]}}, "from_the_gas": {"about": "Of an ideal gas that is trapped at every collision, and then either leaves or takes this step, on 15 sites a nm². It assumes a free way to where the path begins, which may be a ready hole in the layer, so the real chance may be orders of magnitude lower.", "collisions_per_site_and_s_at_10_Pa": [5100.0, 4600.0, 4300.0], "log10_chance_per_collision_if_the_way_in_is_free": {"rev-vdW-DF2": [0.0, 0.0, 0.0], "r²SCAN+rVV10": [0.0, 0.0, 0.0], "optB88-vdW": [0.0, 0.0, 0.0], "RPBE": [0.0, -0.1, -0.5], "range": [0.0, 0.1, 0.5], "range_without_RPBE": [0.0, 0.0, 0.0]}}}, "in_rev-vdW-DF2": {"apart": {"MoOCl4*": "Mo to 3 Mo; Cl to 1 Mo; O to 3 Mo", "MoOCl3*": "Mo to 3 Mo; Cl to 3 Mo; O to 3 Mo"}, "along_the_path": {"before": {"eV_against_the_top_on_the_structures_mesh": -0.17, "parting_Mo1–Cl3_Å": 2.57, "bonded": "Mo to 3 Mo; Cl to 1 Mo; O to 3 Mo"}, "top": {"eV_against_the_top_on_the_structures_mesh": 0.0, "parting_Mo1–Cl3_Å": 3.11, "bonded": "Mo to 3 Mo; Cl to 2 Mo; O to 3 Mo"}, "after": {"eV_against_the_top_on_the_structures_mesh": -0.5, "parting_Mo1–Cl3_Å": 4.09, "bonded": "Mo to 3 Mo; Cl to 3 Mo; O to 3 Mo"}}, "at_the_top": {"bonds_to_the_slab_Å": {"Mo1–Mo(s)": [2.82, 2.9, 2.96], "Cl3–Mo(s)": [2.5, 2.95], "O6–Mo(s)": [2.07, 2.07, 2.12]}, "own_bonds_Å": {"Mo1–Cl2": 2.36, "Mo1–Cl4": 2.4, "Mo1–Cl5": 2.33, "Mo1–O6": 2.12}, "bader_charge_e": -1.92, "bader_charges_e": {"Mo1": 1.3, "Cl2": -0.55, "Cl3": -0.56, "Cl4": -0.53, "Cl5": -0.51, "O6": -1.07}, "work_function_eV": {"the_layer_alone": 2.9, "with_it": 4.93}, "wavenumbers_cm-1": "101i 58 64 83 120 137 140 144 157 171 208 256 280 298 323 450 489 528", "to_the_nearest_spectators_Å": ["Cl5–H(l) 2.17", "Cl4–H(l) 2.21", "Cl2–H(l) 2.24"], "structure_Å": "Mo1 0.00 0.00 2.38; Cl2 1.91 0.50 3.67; Cl3 1.67 -2.63 2.27; Cl4 -0.86 -1.64 3.90; Cl5 -0.98 1.78 3.53; O6 -1.73 -0.54 1.28; Mo(s) -0.48 -1.52 -0.05; Mo(s) -1.37 1.02 -0.04; Mo(s) 1.43 0.70 0.05; Mo(s) 0.43 -4.06 0.00; Mo(s) 2.40 -1.88 0.00; Mo(s) -3.27 -1.26 0.01; H(l) -2.68 1.96 2.20; H(l) -0.99 -3.03 2.19; H(l) 3.24 -0.13 1.98"}}, "notes": ["On the clean face, the saddle's mode hardly changes the reacting Mo–Cl distance, so it's mainly another motion, such as a turn, a slide or an approach to the slab."], "doubts": ["Some of these results are doubtful; see the notes after them."], "notes_on_the_results": {"doubts": ["In rev-vdW-DF2 2 of 4 starts of MoOCl4* on the clean face didn't stay as they were. The lowest of those became MoOCl2* + 2 Cl*, 1.17 eV below the given state, which may be short-lived.", "On PET-MAD 63 of 64 starts of MoOCl4* on the clean face broke up, so it may split as it lands. Its state is only the lowest that stayed whole.", "On PET-MAD 6 of 56 starts of MoOCl3* broke up, so it may split where it reaches the slab, as most of those starts put it in a ready hole in the layer. Its state is only the lowest that stayed whole.", "In rev-vdW-DF2 1 of 5 starts of MoOCl3* on the clean face didn't stay as they were. The lowest of those became MoOCl2* + Cl*, 0.23 eV below the given state, which may be short-lived.", "On PET-MAD 60 of 64 starts of MoOCl3* on the clean face broke up, so it may split as it lands. Its state is only the lowest that stayed whole."]}, "run_times": ["a search for a fragment's layers with the learned potential PET-MAD (100 atoms): 1,037 s on 16 vCPUs (AMD EPYC).", "anneals by molecular dynamics, and relaxations with a learned potential, and not DFT (88 atoms): 86 s on one shared H100.", "relaxations with a learned potential, and not DFT (88 atoms): 1 s on one shared H100.", "rev-vdW-DF2 relaxation of a slab in our DFT code, 5 runs (88 atoms): 40 to 75 s each on 16 vCPUs (AMD EPYC).", "rev-vdW-DF2 single point on a slab in our DFT code, with a search for lower electronic states, 4 runs (88 to 94 atoms): 22 to 403 s each on 16 vCPUs (AMD EPYC).", "a search for a fragment's poses with the learned potential PET-MAD (70 atoms): 375 s on 16 vCPUs (AMD EPYC).", "a search for a step's saddles with the learned potential PET-MAD, 2 runs (70 to 94 atoms): 539 to 1,861 s each on 16 vCPUs (AMD EPYC, Intel Xeon).", "a search for a fragment's poses among spectators with the learned potential PET-MAD (94 atoms): 787 s on 16 vCPUs (AMD EPYC).", "rev-vdW-DF2 search for a saddle and its ends in our DFT code, with the learned potential PET-MAD choosing the steps (94 atoms): 556 s on 16 vCPUs (AMD EPYC).", "r²SCAN+rVV10 single point on a slab in our DFT code, with a search for lower electronic states, 2 runs (88 to 94 atoms): 134 to 188 s each on 16 vCPUs (AMD EPYC).", "optB88-vdW single point on a slab in our DFT code, with a search for lower electronic states, 2 runs (88 to 94 atoms): 40 to 66 s each on 16 vCPUs (AMD EPYC).", "RPBE single point on a slab in our DFT code, with a search for lower electronic states, 2 runs (88 to 94 atoms): 44 to 65 s each on 16 vCPUs (AMD EPYC).", "rev-vdW-DF2 force constants of an adsorbate by finite differences in our DFT code (94 atoms): 543 s on 16 vCPUs (AMD EPYC)."]}